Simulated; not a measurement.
{"formula": "Ba5Sr4In4", "space_group": "Cm", "property": "altermagnetism and spin splitting", "method": {"name": "r²SCAN", "program": "dft", "known_error": "Its classing of a given order agreed with a second analysis for all 137 antiferromagnets in our tests, so it is as sure as the calculated order and structure."}, "notes": ["The remaining notes are on the crystal's structure and ground state.", "The crystal's structure is within 0.1 Å of space group C2/m."], "caution": "The crystal's structure or ground state is in some doubt; see the notes after the results.", "values": {"is_altermagnet": false, "largest_spin_moment_within_a_sphere_μB": 0.13}, "structure": {"cell": {"a": 19.017, "b": 5.812, "c": 13.841, "beta": 131.5}, "sites": [["Ba", "2a", 0, 0, 0], ["Ba", "2a", 0.0894, 0, 0.7739], ["Ba", "2a", 0.2971, 0, 0.3648], ["Ba", "2a", 0.3865, 0, 0.1396], ["Ba", "2a", 0.6921, 0, 0.0689], ["Sr", "2a", 0.0858, 0, 0.3658], ["Sr", "2a", 0.3021, 0, 0.775], ["Sr", "2a", 0.5676, 0, 0.5633], ["Sr", "2a", 0.8184, 0, 0.5751], ["In", "2a", 0.4573, 0, 0.7323], ["In", "2a", 0.6176, 0, 0.2507], ["In", "2a", 0.7685, 0, 0.8884], ["In", "2a", 0.9285, 0, 0.4047]], "relaxed_in": "r²SCAN", "starting_structure": "a calculated one from the Alexandria database"}, "ground_state": {"method": "r²SCAN", "program": "dft", "energy_above_hull_meV_per_atom": 19, "magnetic_order": "antiferromagnetic"}, "notes_on_the_results": {"notes": ["In the calculated order, spins are opposed in all of the In2–In4 pairs at 4.77 Å and in all of the In3–In4 pairs at 5.61 Å. An element's sites are numbered as they come in the structure. The real crystal's pattern can be another.", "It isn't an altermagnet, since a translation takes one spin's atoms to the other's, which makes the two spins' bands the same at every k-point. None of the orders that were searched is one.", "The remaining notes are on the crystal's structure and ground state.", "The crystal's relaxation began in space group I4/m with 13 atoms in the primitive cell, and didn't keep that symmetry.", "Only some starts reach its moments, and DFT often gives such a metal moments that the real one lacks, so this one's may not be real.", "Against the structure on which the magnetic orders were first compared, the lowest one's relaxation strains the crystal by up to 4.7% and shifts atoms by up to 0.25 Å."]}}